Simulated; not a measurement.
{"material": "amorphous SiO₂/largely crystalline HfO₂ with an oxide layer of 50% Tb and 50% Ti", "family": "dipole layers between amorphous silica and largely crystalline hafnia", "design": {"dopant": "Tb", "codopant": "Ti", "share": 50}, "added_cations_1e14_per_cm2": {"Tb": 3.63, "Ti": 3.63}, "method": "Learned potentials made this structure. NEP89 quenched the two films, and PET-MAD relaxed them, and then, with every mass set to 25 u, melted the middle of the stack at 5000 K, held it at 3200 K for 4.5 ps, cooled it to 1400 K in 9 ps and then to 100 K, and relaxed it. r²SCAN in our DFT code at 500 eV (PAW, Γ point, dipole correction) then relaxed it for up to 12 steps, towards 0.12 eV/Å. Atoms tagged 0 stayed where the potentials put them, and those tagged 2 moved as one body. The undoped stacks' and crystalline oxides' values were calculated beforehand in our DFT code, with the same PAW files. A threshold shift is the vacuum step of a blank, which is the same stack with a layer of HfO₂, less this stack's. The learned potential is poor for open 4f shells, so it melted Y in place of Tb, and only the DFT relaxation tells the two apart. There Tb is trivalent, with its 4f electrons held in the core, so their levels are left out of the gap.", "check_against_measurements": "This method missed its check: for six elements, differences between mean shifts were 0.32 V off, where 0.25 was allowed and predicting no change gives 0.44. That supports a large change's direction, and not its size. The other quantities are unchecked. No measured shift was compared for Tb. Measured with Ti alone, in other stacks: about +0.25 V for 1 nm of its oxide (Maeng et al., Applied Physics Letters 96, 082905, 2010).", "limits": "There is no silicon channel, gate metal or fixed charge, and the layer was put at the interface by hand. The potentials have no explicit long-range electrostatics. PET-MAD's energies favour large dipoles more than r²SCAN's do, so it probably exaggerates differences between layers. The slab's free faces can set its gap. The melt's height is fixed by an assumed volume for each oxide, which the added thickness mostly repeats.", "note": "This is one small glass. Its step scatters from glass to glass by 0.6 to 1.2 V, depending on the layer, so only the mean of many is a prediction. A state's shares are as our DFT code divides it among the atoms, and another division would give other shares.", "caution": "Some of these results are doubtful; see the notes after them.", "zero_of_the_shifts": "The blank only adds HfO₂ to HfO₂, which should shift nothing, yet its vacuum step lies 0.26 ± 0.05 V from that of the stack with no layer, for an unknown cause. So the zero of these shifts is unsure by about that much, and those from the blank were mostly more negative than the measured ones. This layer's mean shift is negative from the blank and positive from the stack with no layer, so the calculation doesn't show which way it moves a threshold.", "threshold_shift_of_all_cells_V": {"mean": -0.234, "standard_error": 0.068, "cells": 128, "mean_from_the_stack_with_no_layer": 0.031}, "r2SCAN": {"vacuum_step_hafnia_less_silica_eV": -2.019, "slab_gap_eV": 3.371, "highest_filled_state_shares": {"O": 0.95, "Si": 0.02, "Hf": 0.02, "Ti": 0.0, "Tb": 0.01}, "lowest_empty_state_shares": {"O": 0.23, "Si": 0.0, "Hf": 0.07, "Ti": 0.69, "Tb": 0.01}, "threshold_shift_V": 0.729, "largest_force_left_eV_per_angstrom": 0.072, "dopants": {"Tb": {"effective_coordination_number": 5.32, "oxygen_bond_angstrom": 2.285, "share_of_its_oxygens_on_Si": 0.32, "share_of_its_oxygens_on_Hf": 0.68}, "Ti": {"effective_coordination_number": 4.68, "oxygen_bond_angstrom": 1.893, "share_of_its_oxygens_on_Si": 0.14, "share_of_its_oxygens_on_Hf": 0.9}}, "Si_O_Si_bridges": 42, "oxygens_on_one_Si": 12, "O_O_bonds": 0}, "structure_from_the_learned_potentials": {"cell_angstrom": [10.5, 10.5, 29.0], "elements": "O Si O Si O O O Si Si Si Si O O O O O O O Si O O O O O O O O Si Si O O O Si Si Si Si O O O O O Si O Si Si O O Si O O O Si Si Si O O Si O O O O O O O O O O Si Si O O Si O O O Hf Hf O O O O Hf Hf O O Hf O O O Hf Hf O Hf O O O O O O Hf Hf Hf O Hf Hf O O O O O O O O O Hf Hf Hf O O O O Hf Hf O O O Hf O O Hf O Hf Hf O Hf O O O O Hf O O O O Ti O O Tb O Tb O Tb Ti O O O Ti O O O O O O O Ti Tb", "tags": "0001110010001000011100110010001011000011000011100001111111001111101111101221112211222212211111211122221112111111111222212222221111212121221222221111111111111111111111", "positions_angstrom": [[5.39, 8.342, 5.907], [2.246, 3.444, 5.991], [2.34, 6.485, 7.975], [3.649, 8.856, 10.92], [8.915, 5.663, 10.463], [5.164, 8.494, 10.478], [1.194, 2.421, 5.273], [0.856, 8.887, 6.489], [8.972, 4.272, 9.598], [4.861, 2.137, 6.605], [2.404, 6.354, 6.346], [0.125, 1.775, 7.598], [9.744, 8.354, 10.118], [1.341, 10.381, 6.052], [5.27, 7.155, 8.222], [6.27, 3.005, 6.617], [5.158, 4.375, 8.466], [3.561, 3.468, 10.51], [2.023, 0.736, 10.805], [7.289, 7.009, 13.379], [3.773, 2.955, 5.698], [7.704, 4.504, 8.501], [7.186, 9.698, 13.997], [1.788, 4.02, 12.647], [3.962, 6.274, 5.977], [1.108, 8.76, 8.087], [2.604, 7.962, 10.102], [6.443, 4.4, 7.47], [5.823, 9.786, 6.52], [7.312, 9.922, 5.932], [5.83, 5.257, 14.425], [1.628, 7.661, 5.751], [7.154, 5.339, 13.498], [7.08, 2.906, 11.422], [0.986, 2.712, 8.578], [5.941, 8.342, 9.078], [6.418, 5.698, 6.478], [5.719, 9.681, 8.149], [3.332, 10.39, 10.442], [9.875, 1.344, 12.854], [4.353, 1.982, 8.156], [0.433, 1.247, 6.095], [5.031, 0.62, 6.047], [8.786, 10.09, 6.484], [9.758, 0.079, 11.874], [8.675, 0.102, 10.633], [3.455, 8.673, 12.486], [1.553, 7.498, 8.988], [9.752, 8.802, 6.221], [9.444, 0.815, 5.632], [1.853, 4.984, 5.656], [3.024, 3.199, 12.041], [9.98, 6.859, 10.747], [6.709, 8.146, 14.447], [0.742, 10.36, 11.16], [2.425, 1.635, 12.124], [6.59, 0.666, 13.631], [5.942, 2.612, 10.299], [0.121, 3.906, 9.225], [8.699, 10.322, 8.1], [7.499, 8.32, 9.366], [6.836, 4.328, 12.217], [8.506, 4.735, 14.17], [0.647, 6.428, 9.735], [1.667, 1.781, 9.662], [2.088, 3.343, 7.59], [10.446, 6.793, 12.313], [8.674, 9.438, 9.507], [4.701, 3.087, 9.369], [8.485, 3.087, 10.603], [7.104, 1.554, 12.365], [5.295, 6.881, 6.62], [8.768, 0.569, 19.638], [7.713, 0.626, 23.723], [7.385, 9.376, 21.909], [4.58, 5.922, 19.469], [0.356, 8.315, 13.783], [0.764, 0.737, 20.085], [10.154, 0.631, 23.672], [4.856, 9.382, 21.713], [2.847, 2.316, 17.951], [9.813, 2.377, 19.624], [1.022, 4.126, 22.198], [2.462, 4.124, 23.725], [4.903, 7.63, 23.671], [8.859, 5.876, 23.298], [6.576, 1.818, 14.839], [7.713, 4.126, 23.727], [2.136, 2.376, 21.91], [7.182, 0.77, 18.333], [3.655, 9.56, 14.275], [1.622, 9.793, 13.95], [5.379, 5.089, 16.286], [0.374, 2.851, 18.014], [2.463, 0.625, 23.724], [3.52, 0.208, 19.003], [8.903, 8.935, 18.177], [8.189, 2.652, 18.285], [7.385, 2.377, 21.911], [3.607, 5.875, 23.299], [3.608, 9.374, 23.298], [6.272, 4.127, 22.2], [8.886, 4.222, 19.974], [7.272, 7.721, 17.934], [10.254, 9.552, 19.635], [2.135, 9.376, 21.91], [6.067, 5.996, 18.094], [3.1, 9.205, 16.313], [3.2, 1.108, 15.276], [0.904, 4.065, 20.106], [0.911, 9.481, 17.916], [6.122, 4.208, 19.957], [1.056, 5.589, 18.049], [8.56, 6.186, 18.53], [4.387, 2.154, 19.397], [1.022, 0.626, 22.199], [8.859, 2.376, 23.3], [10.154, 4.131, 23.669], [10.108, 2.383, 21.714], [5.915, 0.611, 20.1], [7.714, 7.626, 23.724], [1.023, 7.626, 22.196], [8.858, 9.376, 23.299], [2.463, 7.624, 23.722], [10.107, 9.385, 21.713], [10.106, 5.885, 21.713], [4.784, 9.249, 19.618], [3.562, 7.659, 19.239], [7.189, 7.69, 15.972], [10.222, 5.8, 19.593], [2.135, 5.874, 21.91], [2.363, 0.39, 17.198], [6.272, 7.626, 22.198], [3.519, 4.146, 19.509], [6.272, 0.625, 22.198], [8.372, 0.615, 16.622], [7.386, 5.875, 21.912], [10.154, 7.631, 23.669], [6.118, 7.62, 20.029], [3.608, 2.375, 23.3], [4.858, 2.382, 21.716], [4.903, 4.13, 23.671], [4.904, 0.627, 23.67], [4.856, 5.884, 21.715], [9.829, 9.953, 16.657], [1.164, 6.752, 14.943], [6.131, 9.441, 18.073], [8.526, 2.87, 15.793], [0.464, 7.644, 20.061], [0.258, 5.02, 13.836], [0.613, 0.71, 16.157], [1.077, 1.6, 14.116], [1.83, 3.871, 18.433], [5.667, 2.027, 17.983], [9.504, 9.253, 12.728], [9.809, 8.733, 15.431], [7.482, 4.443, 18.71], [4.966, 0.457, 13.552], [7.197, 4.31, 16.79], [3.72, 5.808, 17.266], [0.045, 3.251, 15.06], [4.197, 3.129, 13.173], [4.449, 3.406, 15.984], [5.105, 8.226, 14.599], [4.622, 2.23, 14.693], [2.166, 7.27, 17.001]]}, "structure_after_r2SCAN": {"cell_angstrom": [10.5, 10.5, 29.0], "elements": "O Si O Si O O O Si Si Si Si O O O O O O O Si O O O O O O O O Si Si O O O Si Si Si Si O O O O O Si O Si Si O O Si O O O Si Si Si O O Si O O O O O O O O O O Si Si O O Si O O O Hf Hf O O O O Hf Hf O O Hf O O O Hf Hf O Hf O O O O O O Hf Hf Hf O Hf Hf O O O O O O O O O Hf Hf Hf O O O O Hf Hf O O O Hf O O Hf O Hf Hf O Hf O O O O Hf O O O O Ti O O Tb O Tb O Tb Ti O O O Ti O O O O O O O Ti Tb", "tags": "0001110010001000011100110010001011000011000011100001111111001111101111101221112211222212211111211122221112111111111222212222221111212121221222221111111111111111111111", "positions_angstrom": [[5.39, 8.342, 5.907], [2.246, 3.444, 5.991], [2.34, 6.485, 7.975], [3.63, 8.829, 10.917], [8.906, 5.67, 10.454], [5.147, 8.475, 10.478], [1.194, 2.421, 5.273], [0.856, 8.887, 6.489], [8.98, 4.282, 9.574], [4.861, 2.137, 6.605], [2.404, 6.354, 6.346], [0.125, 1.775, 7.598], [9.745, 8.389, 10.088], [1.341, 10.381, 6.052], [5.27, 7.155, 8.222], [6.27, 3.005, 6.617], [5.158, 4.375, 8.466], [3.536, 3.512, 10.447], [2.034, 0.728, 10.775], [7.268, 7.128, 13.165], [3.773, 2.955, 5.698], [7.704, 4.504, 8.501], [7.173, 9.797, 13.875], [1.785, 3.979, 12.637], [3.962, 6.274, 5.977], [1.108, 8.76, 8.087], [2.57, 7.92, 10.14], [6.443, 4.4, 7.47], [5.823, 9.786, 6.52], [7.312, 9.922, 5.932], [5.798, 5.397, 14.196], [1.628, 7.661, 5.751], [7.149, 5.458, 13.307], [7.074, 2.961, 11.344], [0.986, 2.712, 8.578], [5.941, 8.342, 9.078], [6.418, 5.698, 6.478], [5.719, 9.681, 8.149], [3.318, 10.351, 10.406], [9.842, 1.415, 12.802], [4.353, 1.982, 8.156], [0.433, 1.247, 6.095], [5.031, 0.62, 6.047], [8.786, 10.09, 6.484], [9.736, 0.13, 11.849], [8.648, 0.126, 10.621], [3.374, 8.666, 12.481], [1.553, 7.498, 8.988], [9.752, 8.802, 6.221], [9.444, 0.815, 5.632], [1.853, 4.984, 5.656], [3.04, 3.222, 11.975], [9.958, 6.885, 10.683], [6.708, 8.238, 14.266], [0.733, 10.39, 11.157], [2.482, 1.648, 12.06], [6.555, 0.759, 13.543], [5.921, 2.602, 10.267], [0.121, 3.906, 9.225], [8.699, 10.322, 8.1], [7.493, 8.328, 9.386], [6.828, 4.416, 12.06], [8.494, 4.869, 14.006], [0.594, 6.426, 9.657], [1.684, 1.776, 9.641], [2.088, 3.343, 7.59], [10.487, 6.874, 12.221], [8.658, 9.459, 9.501], [4.688, 3.092, 9.343], [8.494, 3.086, 10.556], [7.118, 1.646, 12.318], [5.295, 6.881, 6.62], [8.698, 0.725, 19.39], [7.629, 0.79, 23.47], [7.301, 9.54, 21.657], [4.492, 6.09, 19.208], [0.485, 8.431, 13.625], [0.692, 0.902, 19.83], [10.07, 0.795, 23.419], [4.772, 9.546, 21.461], [2.79, 2.48, 17.757], [9.736, 2.527, 19.375], [0.938, 4.29, 21.946], [2.378, 4.289, 23.472], [4.819, 7.795, 23.419], [8.774, 6.04, 23.046], [6.527, 1.909, 14.755], [7.629, 4.29, 23.474], [2.051, 2.54, 21.658], [7.122, 0.918, 18.069], [3.668, 9.669, 14.213], [1.654, 9.966, 13.88], [5.317, 5.312, 16.05], [0.308, 2.996, 17.779], [2.379, 0.789, 23.472], [3.462, 0.394, 18.84], [8.853, 9.074, 17.967], [8.121, 2.804, 18.024], [7.301, 2.542, 21.658], [3.523, 6.04, 23.047], [3.524, 9.539, 23.046], [6.188, 4.292, 21.947], [8.804, 4.37, 19.722], [7.226, 7.881, 17.722], [10.189, 9.707, 19.403], [2.051, 9.54, 21.657], [6.022, 6.165, 17.874], [3.135, 9.366, 16.233], [3.207, 1.245, 15.194], [0.823, 4.22, 19.867], [0.882, 9.608, 17.725], [6.026, 4.34, 19.69], [0.965, 5.724, 17.814], [8.496, 6.334, 18.293], [4.354, 2.344, 19.163], [0.937, 0.79, 21.946], [8.775, 2.541, 23.047], [10.07, 4.296, 23.416], [10.024, 2.547, 21.462], [5.874, 0.78, 19.849], [7.629, 7.79, 23.471], [0.938, 7.79, 21.944], [8.774, 9.54, 23.046], [2.378, 7.789, 23.47], [10.022, 9.549, 21.46], [10.022, 6.049, 21.46], [4.733, 9.423, 19.367], [3.49, 7.843, 19.057], [7.231, 7.771, 15.767], [10.143, 5.948, 19.349], [2.051, 6.039, 21.657], [2.32, 0.548, 17.054], [6.188, 7.79, 21.946], [3.437, 4.32, 19.288], [6.188, 0.79, 21.945], [8.347, 0.721, 16.393], [7.301, 6.039, 21.66], [10.07, 7.795, 23.416], [6.066, 7.802, 19.783], [3.524, 2.539, 23.048], [4.773, 2.546, 21.463], [4.819, 4.294, 23.418], [4.819, 0.792, 23.418], [4.772, 6.049, 21.462], [9.818, 10.07, 16.442], [1.291, 6.888, 14.786], [6.073, 9.597, 17.808], [8.502, 2.999, 15.616], [0.394, 7.788, 19.81], [0.29, 5.158, 13.758], [0.579, 0.855, 16.0], [1.09, 1.782, 13.984], [1.758, 4.022, 18.207], [5.588, 2.144, 17.709], [9.498, 9.309, 12.715], [9.943, 8.761, 15.309], [7.402, 4.612, 18.456], [4.944, 0.54, 13.442], [7.094, 4.461, 16.552], [3.673, 6.018, 17.115], [0.04, 3.408, 14.969], [4.254, 3.195, 13.054], [4.353, 3.646, 15.804], [5.111, 8.299, 14.492], [4.61, 2.364, 14.63], [2.064, 7.474, 16.87]]}, "notes_on_the_results": {"known_limit": "Where our DFT code holds a lanthanide's 4f shell in the core, it uses pslibrary's PAW files with an added f projector. That projector was set by agreement with VASP, so a repeat in VASP isn't wholly independent. "}, "run_times": ["melt and quench of 2 cells with the learned potential PET-MAD, 64 runs (166 atoms): 2,041 to 7,983 s each on 4 vCPUs (AMD EPYC, Intel Xeon).", "r²SCAN relaxation in our DFT code, 128 runs (166 atoms): 125 to 1,268 s each on 16 vCPUs (AMD EPYC, Intel Xeon).", "HSE06 single point in our DFT code, 4 runs (166 atoms): 578 to 921 s each on 16 vCPUs (AMD EPYC, Intel Xeon)."]}